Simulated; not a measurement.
{"formula": "MgMnSiO5", "space_group": "P-1", "property": "phonon spectrum", "method": {"name": "harmonic phonons by finite displacements in r²SCAN+U", "program": "The DFT code for the forces and phonopy 4.13 for the interpolation, with our own scripts for the force constants and sums", "known_error": "In our tests of r²SCAN on magnetic insulators, mostly with a U, the highest optical frequency at Γ, without any longitudinal shift, was typically 1% from the measured one and at worst 35% (17 crystals), and the entropy, which lacks the spins' part, up to 22% too low (4)."}, "notes": ["The force constants are from frozen waves at 8 distinct wavevectors, on a superlattice that is at least 10 Å across.", "The LO–TO splitting is from Born charges and ε∞ found by perturbation theory with PBEsol+U, on the crystal as relaxed in PBEsol+U, with a U of 3.9 eV on Mn, so the longitudinal modes and the highest frequency are less sure than the rest.", "The optical frequencies at Γ are without the shift of the longitudinal modes.", "The sums over the modes are given whether or not the crystal survives to each temperature, and leave out anharmonicity, thermal expansion and the spins' part.", "An instability between the calculated wavevectors could be missed, as could a weak one to a uniform strain.", "The Debye temperature is that of a Debye spectrum with the same mean frequency, and can lie far from the usual one, which rests on the sound waves.", "The dispersion's lines are in the reciprocal axes of the conventional cell, and run from Γ up to the wave that doubles the primitive cell. A point with * is interpolated, which is least sure for the lowest branches, and can make a real mode imaginary. At ζ = 0 the longitudinal modes have their shift for that direction.", "Wavevectors q are in the reciprocal axes of the conventional cell.", "The remaining notes are on the crystal's structure and ground state.", "In our tests on oxides, the gap in r²SCAN with a U missed measured ones by 0.5 eV on average, and was about as often too wide as too narrow.", "r²SCAN+U can choose the wrong magnetic order, or give one to a crystal that really has none."], "structure": {"cell": {"a": 5.048, "b": 5.312, "c": 6.763, "alpha": 105.61, "beta": 101.21, "gamma": 108.28}, "sites": [["Mg", "2i", 0.3508, 0.7117, 0.2702], ["Mn", "1a", 0, 0, 0], ["Mn", "1b", 0, 0, 0.5], ["Si", "2i", 0.3086, 0.6789, 0.757], ["O", "2i", 0.025, 0.6493, 0.8448], ["O", "2i", 0.1036, 0.9348, 0.2507], ["O", "2i", 0.2979, 0.3715, 0.6154], ["O", "2i", 0.3019, 0.8677, 0.5982], ["O", "2i", 0.4007, 0.2081, 0.0375]], "relaxed_in": "r²SCAN+U (U = 1.7 eV on Mn)", "starting_structure": "a calculated one from the Alexandria database"}, "values": {"has_imaginary_modes": false, "highest_frequency_cm-1": 1017, "optical_frequencies_at_gamma_cm-1": [75, 119, 158, 191, 217, 218, 240, 241, 288, 293, 311, 321, 329, 341, 342, 356, 372, 385, 393, 397, 400, 407, 427, 430, 473, 483, 517, 526, 540, 570, 577, 589, 593, 601, 601, 625, 747, 816, 853, 870, 888, 891, 910, 933, 971], "highest_longitudinal_frequency_at_gamma_cm-1": 1000, "frequencies_at_zone_boundary_cm-1": {"q = (0, 1/2, 1/2)": [80, 99, 134, 141, 146, 198, 224, 234, 238, 257, 268, 271, 292, 295, 311, 318, 333, 334, 351, 360, 374, 390, 391, 422, 429, 445, 449, 451, 495, 508, 531, 542, 555, 564, 580, 600, 614, 620, 717, 753, 834, 864, 886, 889, 901, 921, 947, 997], "q = (1/2, 0, 0)": [86, 87, 132, 157, 183, 190, 197, 215, 234, 236, 246, 262, 277, 284, 302, 306, 308, 327, 329, 348, 358, 382, 400, 408, 420, 466, 472, 475, 493, 514, 520, 551, 553, 580, 591, 607, 611, 613, 654, 750, 826, 845, 885, 897, 901, 914, 944, 1012], "q = (0, 1/2, 0)": [86, 96, 118, 129, 149, 188, 207, 229, 248, 251, 252, 280, 291, 308, 310, 322, 334, 338, 348, 352, 369, 370, 386, 410, 429, 433, 460, 486, 487, 502, 525, 556, 557, 578, 581, 597, 607, 613, 651, 750, 839, 860, 862, 892, 909, 922, 945, 1008], "q = (1/2, 1/2, 1/2)": [88, 122, 149, 190, 206, 208, 213, 228, 231, 238, 242, 260, 287, 291, 304, 328, 332, 350, 360, 360, 368, 370, 384, 406, 407, 421, 443, 486, 510, 521, 532, 537, 567, 568, 585, 592, 607, 612, 716, 734, 837, 866, 883, 885, 901, 907, 970, 991], "q = (0, 0, 1/2)": [90, 104, 121, 130, 151, 153, 182, 207, 222, 227, 261, 271, 280, 303, 304, 317, 323, 348, 352, 380, 397, 400, 405, 418, 429, 431, 465, 475, 486, 489, 525, 558, 562, 565, 582, 597, 600, 611, 747, 760, 819, 854, 873, 890, 923, 925, 975, 980], "q = (1/2, 1/2, 0)": [95, 99, 145, 165, 176, 203, 211, 227, 241, 244, 261, 268, 279, 299, 301, 316, 322, 342, 351, 355, 375, 378, 389, 404, 413, 421, 447, 479, 487, 516, 538, 558, 567, 583, 588, 593, 596, 610, 643, 742, 840, 856, 877, 899, 901, 927, 931, 1017], "q = (1/2, 0, 1/2)": [101, 109, 140, 162, 176, 184, 194, 218, 226, 237, 255, 265, 276, 283, 302, 315, 333, 338, 342, 351, 367, 370, 409, 414, 422, 445, 456, 476, 493, 494, 522, 536, 558, 576, 587, 597, 627, 636, 735, 742, 828, 840, 881, 896, 913, 914, 943, 999]}, "dispersion_cm-1": {"(ζ, 0, 0)": {"ζ = 0": [0, 0, 0, 79, 119, 158, 191, 217, 218, 241, 246, 288, 295, 312, 321, 329, 341, 342, 356, 372, 385, 393, 400, 401, 424, 427, 451, 476, 483, 526, 540, 543, 570, 577, 589, 599, 601, 607, 641, 747, 816, 853, 885, 891, 898, 933, 971, 988], "ζ = 1/4*": [62, 81, 92, 118, 161, 168, 189, 205, 219, 252, 265, 269, 282, 292, 297, 316, 322, 328, 357, 368, 377, 386, 398, 406, 431, 439, 464, 472, 496, 508, 524, 543, 563, 584, 591, 602, 609, 612, 646, 748, 819, 848, 893, 897, 901, 920, 950, 1003], "ζ = 1/2": [86, 87, 132, 157, 183, 190, 197, 215, 234, 236, 246, 262, 277, 284, 302, 306, 308, 327, 329, 348, 358, 382, 400, 408, 420, 466, 472, 475, 493, 514, 520, 551, 553, 580, 591, 607, 611, 613, 654, 750, 826, 845, 885, 897, 901, 914, 944, 1012]}, "(0, ζ, 0)": {"ζ = 0": [0, 0, 0, 82, 119, 158, 199, 217, 218, 241, 254, 288, 293, 313, 321, 331, 342, 348, 356, 372, 385, 393, 398, 400, 419, 427, 438, 483, 498, 517, 540, 550, 570, 578, 589, 600, 601, 612, 626, 747, 840, 853, 877, 891, 905, 933, 971, 986], "ζ = 1/4*": [72, 79, 94, 127, 144, 164, 188, 213, 232, 241, 260, 283, 291, 304, 309, 327, 338, 346, 359, 372, 372, 386, 395, 402, 425, 437, 446, 477, 493, 506, 532, 555, 559, 575, 591, 601, 604, 611, 639, 748, 836, 855, 881, 886, 910, 927, 951, 1000], "ζ = 1/2": [86, 96, 118, 129, 149, 188, 207, 229, 248, 251, 252, 280, 291, 308, 310, 322, 334, 338, 348, 352, 369, 370, 386, 410, 429, 433, 460, 486, 487, 502, 525, 556, 557, 578, 581, 597, 607, 613, 651, 750, 839, 860, 862, 892, 909, 922, 945, 1008]}, "(0, 0, ζ)": {"ζ = 0": [0, 0, 0, 114, 119, 158, 191, 217, 218, 241, 242, 288, 293, 312, 321, 336, 342, 346, 356, 372, 386, 393, 399, 400, 419, 427, 444, 473, 483, 519, 540, 542, 570, 577, 589, 596, 601, 608, 735, 747, 817, 853, 873, 891, 910, 933, 965, 971], "ζ = 1/4*": [62, 66, 99, 125, 130, 166, 169, 205, 222, 237, 257, 278, 289, 304, 317, 324, 336, 339, 359, 375, 388, 400, 403, 415, 417, 439, 443, 471, 485, 509, 531, 551, 565, 575, 583, 595, 602, 610, 741, 754, 818, 853, 873, 890, 916, 930, 970, 975], "ζ = 1/2": [90, 104, 121, 130, 151, 153, 182, 207, 222, 227, 261, 271, 280, 303, 304, 317, 323, 348, 352, 380, 397, 400, 405, 418, 429, 431, 465, 475, 486, 489, 525, 558, 562, 565, 582, 597, 600, 611, 747, 760, 819, 854, 873, 890, 923, 925, 975, 980]}}, "density_of_states": {"bin_width_cm-1": 100, "percent_of_modes": [3, 10, 16, 18, 13, 14, 6, 3, 9, 7, 1]}, "mean_frequency_cm-1": 468, "mean_frequency_by_element_cm-1": {"Mg": 268, "Mn": 354, "Si": 569, "O": 510}, "debye_temperature_of_the_mean_frequency_K": 897, "widest_gap_cm-1": 46, "branch_groups": [{"branches": 40, "range_cm-1": [0, 770], "kinetic_energy_percent": {"O": 61, "Mg": 15, "Mn": 15}}, {"branches": 8, "range_cm-1": [816, 1017], "kinetic_energy_percent": {"O": 72, "Si": 27}}], "zero_point_energy_meV_per_atom": 87.0, "vibrational_free_energy_meV_per_atom": {"50 K": 87, "100 K": 86, "200 K": 81, "298 K": 69, "600 K": 3, "1000 K": -139}, "vibrational_entropy_J_per_K_mol_atoms": {"50 K": 0.5, "100 K": 2.5, "200 K": 8.3, "298 K": 14.0, "600 K": 27.7, "1000 K": 39.5}, "isochoric_heat_capacity_J_per_K_mol_atoms": {"50 K": 1.3, "100 K": 5.0, "200 K": 12.1, "298 K": 16.6, "600 K": 22.0, "1000 K": 23.8}, "isochoric_specific_heat_at_298_K_J_per_g_K": 0.708, "mean_on_site_force_constant_N_per_m": {"Mg": 137, "Mn": 491, "Si": 673, "O": 300}, "rms_displacement_along_one_axis_at_298_K_Å": {"Mg": 0.112, "Mn": 0.054, "Si": 0.058, "O": 0.073}, "rms_displacement_along_one_axis_at_0_K_Å": {"Mg": 0.061, "Mn": 0.034, "Si": 0.039, "O": 0.053}, "rms_displacement_by_axis_at_298_K_Å": {"Mg": {"a": 0.083, "b": 0.077, "c": 0.162}, "Mn": {"a": 0.055, "b": 0.055, "c": 0.052}, "Si": {"a": 0.057, "b": 0.056, "c": 0.06}, "O": {"a": 0.071, "b": 0.073, "c": 0.076}}}, "ground_state": {"method": "r²SCAN+U", "program": "dft", "energy_above_hull_meV_per_atom": 62, "magnetic_order": "antiferromagnetic"}, "notes_on_the_results": {"notes": ["The zone's boundary is listed only where a wave doubles the cell. The softest mode there has 82% of its kinetic energy on Mg and 12% on O. Mg moves furthest.", "The forces are those of its calculated antiferromagnetic order at 0 K."]}, "run_times": {"this_property": ["r²SCAN+U single point, 232 runs (spin-polarised): from 13 s (32 atoms, 72 k-points) to 2.1 min (64 atoms, 36 k-points) on 16 vCPUs, summing to 2.0 h.", "PBEsol+U single point, 2 runs (32 atoms, spin-polarised): 7 s (40 k-points) and 21 s (120 k-points) on 16 vCPUs (AMD EPYC).", "PBEsol+U relaxation (32 atoms, 40 k-points, spin-polarised, 6 steps): 22 s on 16 vCPUs (AMD EPYC).", "PBEsol+U single point with band energies, 3 runs (32 atoms, 120 k-points, spin-polarised): from 27 s (bands at 71 k-points) to 47 s (bands at 125 k-points) on 16 vCPUs, summing to 1.7 min.", "PBEsol+U DFPT permittivity and Born charges with their ground state (32 atoms, 48 k-points, further k-points of its own for the field's response, spin-polarised): 3.3 min on 16 vCPUs (Intel Xeon).", "phonopy, phonon spectrum and thermal properties from given force constants (16 atoms): 28 s on 4 vCPUs (Intel Xeon).", "phonopy, phonon density of states from given force constants (16 atoms): 14 s on 4 vCPUs (Intel Xeon).", "phonopy, phonon dispersion from given force constants (16 atoms): 2 s on 4 vCPUs (Intel Xeon).", "Together these used 33 vCPU-hours."]}}